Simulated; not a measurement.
{"formula": "Hf2Co2Ir", "space_group": "P4/mbm", "property": "altermagnetism and spin splitting", "method": {"name": "r²SCAN", "program": "The DFT code and BoltzTraP2 26.3.1", "known_error": "Its classing of a given order agreed with a second analysis for all 137 antiferromagnets in our tests, and r²SCAN overstated the largest splitting by 40% in the one metal that we set against photoemission (Yang et al., arXiv:2405.12575)."}, "notes": ["The remaining notes are on the crystal's structure and ground state.", "r²SCAN puts the magnetic metals Cr, Fe and Co too low in energy beside many of their compounds, so one that has been made can seem unstable, most of all where that element is among its competing phases.", "r²SCAN can give a metal moments that are too large, or that the real one lacks, and can choose the wrong order."], "caution": "The crystal's structure or ground state is in some doubt; see the notes after the results.", "values": {"is_altermagnet": true, "largest_spin_moment_within_a_sphere_μB": 0.93, "wave_type": "d", "mean_splitting_in_the_top_1_eV_of_filled_states_eV": 0.057, "mean_splitting_in_the_bottom_1_eV_of_empty_states_eV": 0.066, "largest_splitting_in_those_filled_states_eV": 0.428, "largest_spin_polarisation_of_a_current_percent": 10, "is_clearly_below_other_sorts_of_order": false, "best_other_order_less_best_altermagnet_meV_per_magnetic_atom": 2.0}, "structure": {"cell": {"a": 6.84, "c": 3.232}, "sites": [["Hf", "4g", 0.1862, 0.6862, 0], ["Co", "4h", 0.3839, 0.8839, 0.5], ["Ir", "2b", 0, 0, 0.5]], "relaxed_in": "r²SCAN", "starting_structure": "a calculated one from the Alexandria database"}, "ground_state": {"method": "r²SCAN", "program": "dft", "energy_above_hull_meV_per_atom": 173, "magnetic_order": "antiferromagnetic", "kind_of_order_is_decided_in_this_method": false}, "notes_on_the_results": {"notes": ["In the calculated order, spins are parallel out to 3.23 Å, and opposed in all of the Co–Co pairs at 3.88 Å and in none at 3.94 Å. The real crystal's pattern can be another.", "It is an altermagnet, of d-wave type. No translation or inversion takes one spin's atoms to the other's, but a fourfold rotation does. So the two spins' bands are split, with a sign that changes across two surfaces through Γ. Of the orders that were searched, the best that isn't an altermagnet lies within 4 meV per Co of it, which is too close to rank. An order that alternates from cell to cell is no altermagnet. For each of the 5 distinct ways to double the cell, the one that is most like this order was also run, with no atom moved from this order's own relaxed structure. The lowest of those, which alternates across the (100) planes, lies 7.4 meV per Co higher. The energy that is given for the best other order counts the lowest of the doubled cells too.", "The splittings leave out spin–orbit coupling, and are between each band and the same band of the other spin at its k-point. A mean splitting is over a mesh of 1,009 k-points that is skewed to keep off the planes where symmetry allows no splitting. The largest splitting found in the top 1 eV of the filled states is 0.43 eV, between −0.20 and +0.23 eV from the Fermi level, at a point near k = (0.32, 0.19, 0.34). Bands are paired in order of energy, which understates a splitting where they cross. By BoltzTraP2, at 300 K and with one relaxation time for both spins, a current is polarised by up to 10%, one way along [1 1 0] and the other way along [1 −1 0]. Here k is in the reciprocal axes of the conventional cell.", "The remaining notes are on the crystal's structure and ground state.", "The magnetic order is undecided, since the lowest states are too close to rank with confidence."]}, "run_times": {"this_property": ["r²SCAN single point with band energies (10 atoms, 550 k-points, bands at 504 k-points, spin-polarised): 83 s on 16 vCPUs (Intel Xeon).", "BoltzTraP2, band interpolation and Boltzmann transport for one spin (10 atoms, 10 bands, 217 irreducible k-points): 3 s on 16 vCPUs (AMD EPYC).", "r²SCAN single point (10 atoms, 320 k-points, spin-polarised): 67 s on 4 vCPUs (Intel Xeon).", "r²SCAN single point, 6 runs (20 atoms, 160 k-points, spin-polarised): 31 to 84 s each on 16 vCPUs (Intel Xeon), summing to 5.4 min.", "Together these used 1.9 vCPU-hours."]}}